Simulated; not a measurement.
{"film": "amorphous Ga–Zn oxide (Ga:Zn = 1:1)", "defect": "one added H", "method": "Plane-wave PAW DFT in VASP 6.6.1, with the potentials In_d, Ga_d_GW, Zn, O and H, at 450 eV, in a periodic amorphous cell of about 72 metal atoms, made self-consistent at the one k-point (¼, ¼, ¼). Each run begins with a rough one in PBEsol, which in a charged cell gives a BRMIX warning, as it starts from neutral atoms. Every run is a single point at a structure that r²SCAN relaxed in our DFT code, in a cell that a learned potential had quenched. A defect's structure is a minimum from a search about one site. It needn't be the lowest there, nor its charge the stable one. The cell has one defect for about 100 O, and a uniform background cancels any charge. Its O are matched to the perfect film's by the least movement, which also names any vacant site, and a distance from the defect is from the nearest of that site and its H. r²SCAN and LAK are meta-GGAs, and HSE06 is a screened hybrid. A shift is a core electron's binding energy, as XPS sees it, less its element's mean in the perfect cell. An initial-state shift has no hole, and is that of the depth of r²SCAN's 1s level, for the metals too. A shift with the hole comes from the cost in total energy of taking an electron from one atom's O 1s, In 3d, Ga 2p or Zn 2p shell and out of the cell, while the valence electrons relax, without spin, and the atoms and the other core electrons are held. That cost less the 1s level's depth is set against its mean over eight O, or two atoms of that metal, drawn at random from the perfect cell, and the difference is added to the initial-state shift. A defect's cell is aligned with the perfect one on the levels of the half of the atoms that lie furthest from the defect. The atoms described are any hydroxyl's O, the nearest metal to any H on metal and, where electrons are trapped, the nearby metal or pair of metals whose spheres gain most s electrons in r²SCAN. Beside an H, those must also match the metals that hold the electrons in our DFT code. If that leaves no O or no metal, the most changed one is added, which is that within 4 Å whose 1s level the defect moves most, up or down. In, Ga and Zn count as bonded to O within 2.65, 2.35 and 2.5 Å, and to H within 2.45, 2.2 and 2.25, and H to O within 1.3.", "film's_making": "The film is modelled by 8 cubic, periodic and stoichiometric cells of 162 atoms, with no surface and no hydrogen of their own. A learned potential cooled each from a melt, at 10 K/ps from 1,900 to 700 K, at no pressure. r²SCAN relaxed the cells to zero pressure, though a cube keeps a shear stress of about 1 GPa, and aged them: it put a vacancy (neutral, and +2) or a proton at each O, or a hydride beside each metal atom, relaxed, undid that and relaxed again, and kept any form that was over 0.04 eV lower with no O–O or metal–metal bond. A wider search can still find lower ones. A sputtered or ALD film isn't made so, and its structure may differ.", "known_errors": "An initial-state shift can have the wrong sign beside a defect: in our first 450 or so defects, r²SCAN's hole added 0.4 to 1.0 eV at a hydroxyl, and took 0.3 to 1.0 eV from a metal with trapped electrons, 0.2 ± 0.1 from a hydride's metal and 0.1 ± 0.2 from an O beside a vacancy. Beside a charged defect that was alone, with no free carriers, the shifts would be roughly 0.2 eV higher for each positive charge and lower for each negative one, which can be 100% of them, and that isn't added. The few drawn atoms leave the zero of the shifts with a hole unsure by about 0.04 eV, or 8% of a shift of 0.5 eV. In five defects' cells, a cutoff of 600 eV or four k-points moved r²SCAN's shifts by at most 0.01 eV, or 2% of their mean size. Between gases, such shifts were within about 5% of those of PySCF with all electrons, though each metal had only two or three gases. No larger cell was tried, and no second code has repeated a film.", "lab_check": "Against hydroxyls' measured O 1s shifts in eight crystalline hydroxides and oxyhydroxides, r²SCAN's were 14% (0.16 eV) off on average, mostly too small, which passes our bar of 25%. LAK's and HSE06's were 12% off. In amorphous InGaZnO₄, ZnGa₂O₄ and ZnAl₂O₄, seven separations of O 1s from a metal's line, less the same in that metal's own oxide, were 92% (0.23 eV) off in r²SCAN, which misses that bar, though the sources themselves scatter by 0.1 to 0.3 eV. The shifts of metal–metal bonds in GaSe and InSe had the right sign and were 33% too small, but are too few for a test. No shift at a vacancy or a hydride was checked.", "series": "XPS shifts: added H atoms in amorphous Ga–Zn oxide (Ga:Zn = 1:1)", "cell": {"name": "cell 6, site 89", "atoms_with_no_defect": "Ga36 Zn36 O90", "side_Å": 12.66, "film's_density_g/cm³": 5.17}, "charge": "−1", "hydrogen_is": "a hydroxyl", "atoms_within_4_Å_of_the_defect_or_described_below,_by_their_numbers_in_this_cell,_xyz_in_Å": "H 162: 0.00 0.00 0.00; O 104: 0.57 -0.78 -0.12; O 121: 0.79 1.89 -0.05; Zn 70: 2.08 0.73 -0.88; O 144: -2.09 1.18 -0.15; Zn 45: -0.22 -2.12 -1.32; Ga 13: 0.26 -1.97 1.60; O 117: -1.12 -0.91 2.14; Ga 7: -1.88 0.77 -1.94; O 93: -1.80 -1.08 -1.89; Zn 69: -2.74 -0.27 1.08; Zn 65: 1.03 2.17 1.84; O 106: -0.40 1.47 -2.77; O 148: 1.96 -1.42 2.17; O 89: -0.08 -3.29 0.35; O 102: 2.15 -0.05 -2.77; Ga 25: 0.20 3.55 -0.53; O 83: 3.50 -0.67 -0.47; O 126: 0.88 1.01 3.37; Zn 48: -0.93 0.42 3.60; Ga 22: 3.28 -1.83 0.91; Ga 15: 2.75 -3.86 -1.48; Ga 29: 3.18 -1.55 -2.22", "about_this_form": ["Its H is bonded as at charge +1, and metals nearby trap the two further electrons. Except in Ga-rich films with no In, such forms nearly always lie over their site's form at +1 in HSE06, even with the Fermi level at the conduction edge.", "The film doesn't go back once this defect is undone, so its changes include a lasting rearrangement."], "atoms": [{"line": "O 1s of atom 104", "is": "a hydroxyl's O", "neighbours_(and_how_many_O_each_metal_has)": "Zn at 1.96 Å (4 O), Ga at 2.11 Å (5 O), Zn at 2.27 Å (5 O); H at 0.974 Å", "from_the_defect_Å": 0.97, "in_the_perfect_film": "Ga at 1.83 Å (4 O), Ga at 1.86 Å (4 O), Zn at 2.03 Å (4 O)", "moved_from_there_Å": 2.93, "initial-state_shift_in_r²SCAN_eV": 0.04, "of_which_the_change_from_the_perfect_film_eV": 0.12, "shift_with_the_hole_eV": {"r²SCAN": 0.57, "LAK": 0.67, "HSE06": 0.55}}, {"line": "Ga 2p of atom 15", "is": "a metal with a share of the trapped electrons", "neighbours": "O at 1.87, 1.92 and 1.94 Å; nearest metal Ga at 2.46 Å", "from_the_defect_Å": 4.96, "in_the_perfect_film": "O at 1.84, 1.85, 1.85 and 1.86 Å; nearest metal Ga at 2.93 Å", "moved_from_there_Å": 0.25, "s_electrons_gained_in_r²SCAN": 0.09, "initial-state_shift_in_r²SCAN_eV": -0.04, "of_which_the_change_from_the_perfect_film_eV": -0.03, "shift_with_the_hole_eV": {"r²SCAN": -0.5, "LAK": -0.51, "HSE06": -0.55}}, {"line": "Ga 2p of atom 29", "is": "a metal with a share of the trapped electrons", "neighbours": "O at 1.87, 1.90 and 1.99 Å; nearest metal Ga at 2.46 Å", "from_the_defect_Å": 4.18, "in_the_perfect_film": "O at 1.82, 1.83, 1.85 and 1.92 Å; nearest metal Zn at 2.79 Å", "moved_from_there_Å": 0.34, "s_electrons_gained_in_r²SCAN": 0.09, "initial-state_shift_in_r²SCAN_eV": -0.13, "of_which_the_change_from_the_perfect_film_eV": -0.1, "shift_with_the_hole_eV": {"r²SCAN": -0.58, "LAK": -0.59, "HSE06": -0.63}}], "other_atoms_within_4_Å": {"columns": "the atom (and its neighbours), its distance from the defect in Å, its initial-state shift in r²SCAN, and the change in that from the perfect film, in eV", "rows": ["O 121 (GaZn2) 2.05 -0.61 -0.27", "Zn 70 (5 O, was 4 O) 2.38 -0.37 -0.44", "O 144 (Ga2Zn) 2.41 -0.42 0.09", "Zn 45 (4 O) 2.50 -0.03 -0.21", "Ga 13 (5 O, was 4 O) 2.55 0.06 -0.15", "O 117 (GaZn3) 2.58 -0.34 -0.05", "Ga 7 (4 O) 2.81 -0.49 -0.06", "O 93 (Ga2Zn) 2.82 -0.35 -0.36", "Zn 69 (5 O) 2.96 -0.14 0.09", "Zn 65 (4 O) 3.03 -0.13 -0.04", "O 106 (Ga2Zn) 3.16 -0.26 0.01", "O 148 (Ga3) 3.25 0.26 -0.23", "O 89 (Ga2Zn) 3.31 -0.15 -0.57", "O 102 (Ga2Zn) 3.51 -0.08 -0.19", "Ga 25 (4 O) 3.60 0.06 -0.09", "O 83 (Ga2Zn) 3.60 -0.23 -0.41", "O 126 (GaZn2) 3.62 -0.41 -0.03", "Zn 48 (4 O) 3.74 -0.39 -0.09", "Ga 22 (4 O) 3.86 -0.03 -0.26"]}, "initial-state_shifts_in_r²SCAN_of_the_cell's_89_O_other_than_a_hydroxyl's": {"mean_change_from_the_perfect_film_of_the_10_within_4_Å_eV": -0.2, "greatest_eV": {"here": 0.87, "at_the_same_sites_in_the_perfect_film": 1.06}, "number_over_+0.8_eV": {"here": 2, "at_the_same_sites_in_the_perfect_film": 1}}, "rough_addition_to_the_shifts_beside_the_defect_if_it_were_alone,_with_no_background_or_free_carriers,_as_a_point_charge_in_the_film's_calculated_static_permittivity_eV": -0.25, "mean_seconds_for_one_hole_on_16_vCPUs,_with_the_last_two_starting_from_r²SCAN's_orbitals": {"the start in PBEsol": 272, "r²SCAN": 341, "LAK": 364, "HSE06": 2695}, "run_times": ["r²SCAN ground state, with core levels and field gradients, in VASP, 2 runs (162 to 163 atoms): 529 to 531 s each on 16 vCPUs (AMD EPYC).", "single points with a core hole in r²SCAN, then LAK, then HSE06, in VASP, 3 runs (163 atoms): 3,368 to 4,108 s each on 16 vCPUs (AMD EPYC, Intel Xeon).", "LAK ground state, with core levels and field gradients, in VASP (163 atoms): 571 s on 16 vCPUs (Intel Xeon).", "HSE06 ground state, with core levels and field gradients, in VASP (163 atoms): 2,813 s on 16 vCPUs (Intel Xeon)."]}